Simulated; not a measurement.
{"formula": "Ti6NiGa2", "space_group": "P-62m", "property": "relaxed structure and formation energy", "method": {"name": "r²SCAN", "program": "dft", "known_error": "On alloys and other crystals with few anions or none in our tests, it missed measured formation enthalpies by 0.05 eV per atom and volumes by 1.5% on average. Its competing phases and elements may have used any of our builds. Put on one zero, their energies agreed within 0.13 meV per atom in nine of ten, but about one magnetic run in fifty ended in another state."}, "notes": ["A learned potential took the relaxation's first steps, and DFT finished it. No distortion of lower symmetry was looked for, except any that an order of spins or orbitals brings, so the crystal may be unstable against one.", "The hull is built from a list of measured and predicted phases of these elements, in the same method. Most of those were relaxed by a learned potential and then loosely by DFT, which in a few left the potential's cell as it was.", "In our tests the cohesive energies of 22 transition metals missed by 0.4 eV per atom on average, and a compound carries its elements' errors in proportion.", "The states at the Fermi level are averaged over about 0.1 eV.", "A label such as Ti1 counts that element's sites, in the structure's order.", "The formation energy is relative to ω-Ti (lower in r²SCAN than its usual form), ferromagnetic fcc Ni and α-Ga.", "Our list of phases has no other structure of this formula, so none was compared.", "r²SCAN can give a metal moments that are too large, or that the real one lacks, and can choose the wrong order."], "values": {"formation_energy_eV_per_atom": -0.402, "energy_above_hull_meV_per_atom": 0, "cohesive_energy_eV_per_atom": 4.67, "band_gap_eV": 0.0, "states_at_fermi_level_per_eV_per_atom": 0.55, "unenhanced_sommerfeld_coefficient_mJ_per_K2_per_mol_of_atoms": 1.31, "density_g_per_cm3": 5.6, "volume_Å3_per_atom": 15.98, "magnetic_order": "antiferromagnetic", "kind_of_order_is_decided_in_this_method": true, "net_moment_μB_per_formula_unit": 0.0, "dimensions_of_bonding": 3, "is_polar": false, "nearest_neighbours_Å": {"Ti–Ni": 2.43, "Ti–Ga": 2.73}, "neighbours": {"Ti1": "4 Ga at 2.73 Å, 1 Ni at 2.90 Å and 8 Ti (2 at 2.97, 4 at 2.99 and 2 at 3.12 Å)", "Ti2": "2 Ni at 2.43 Å (80° apart), 2 Ga at 2.76 Å and 10 Ti at 2.97 to 3.24 Å", "Ni": "9 Ti (6 at 2.43 and 3 at 2.90 Å)", "Ga": "9 Ti (6 at 2.73 and 3 at 2.76 Å) and 2 Ga at 3.12 Å"}, "shortest_distances_of_other_pairs_Å": {"Ni–Ni": 3.12}, "lowest_mixture_of_other_formulas": [{"formula": "Ti2Ga", "space_group": "P6_3/mmc", "share_of_atoms": 0.667, "formation_energy_eV_per_atom": -0.46, "structure_is_from": "the Materials Project"}, {"formula": "Ti2Ni", "space_group": "Fd-3m", "share_of_atoms": 0.333, "formation_energy_eV_per_atom": -0.28, "structure_is_from": "the Materials Project"}], "energy_above_that_mixture_meV_per_atom": -2}, "structure": {"cell": {"a": 7.301, "c": 3.116}, "sites": [["Ti", "3f", 0.3972, 0, 0], ["Ti", "3g", 0.7441, 0, 0.5], ["Ni", "1a", 0, 0, 0], ["Ga", "2d", "1/3", "2/3", 0.5]], "relaxed_in": "r²SCAN", "before_relaxation": {"source": "a calculated one from the Alexandria database", "space_group": "P-62m", "cell": {"a": 7.343, "c": 3.102}, "sites": [["Ti", "3f", 0.3965, 0, 0], ["Ti", "3g", 0.7413, 0, 0.5], ["Ni", "1a", 0, 0, 0], ["Ga", "2d", "1/3", "2/3", 0.5]]}}, "notes_on_the_results": {"notes": ["The relaxed crystal is itself among the listed phases, one built by analogy."]}, "run_times": {"relaxation_and_ground_state": ["The learned potential PET-OMat, first guess at the structure, which DFT may not use (9 atoms): 11 s on 4 vCPUs (AMD EPYC).", "r²SCAN single point, 11 runs (9 atoms): from 10 s (468 k-points, light settings) to 29 s (468 k-points, spin-polarised, light settings) on 4 vCPUs (AMD EPYC), summing to 4.0 min.", "r²SCAN single point, 6 runs: from 11 s (18 atoms, 324 k-points, light settings) to 65 s (18 atoms, 512 k-points, spin-polarised) on 16 vCPUs (AMD EPYC), summing to 2.8 min.", "r²SCAN relaxation, 2 runs (9 atoms, 300 k-points): 19 s (6 steps) and 24 s (5 steps) on 4 vCPUs (AMD EPYC).", "r²SCAN relaxation, 3 runs: from 12 s (9 atoms, 784 k-points, 4 steps) to 51 s (18 atoms, 135 k-points, spin-polarised, 5 steps) on 16 vCPUs (AMD EPYC), summing to 76 s.", "r²SCAN single point with band energies (18 atoms, 512 k-points, bands at 153 k-points, spin-polarised): 2.3 min on 16 vCPUs (AMD EPYC).", "Together these used 2.0 vCPU-hours."]}}